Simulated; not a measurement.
{"film": "MoSi2", "face": "tetragonal MoSi₂(112)", "precursor": "MoO2Cl2", "co_reactants": ["Si3H8"], "about": "A calculated cycle of thermal atomic layer deposition (ALD), in growth on one face of the film itself, so it says nothing of nucleation on another material. Its values are calculated, and use a measurement only where they say so. The precursor and the process may never have been tried, and volatility wasn't calculated. * marks an adsorbed species, (g) a gas and (s) a solid. Formulas show which atoms are joined, and no multiple bonds.", "caveat": "In rev-vdW-DF2's tests of this slab with Cl, CO and an adatom, a finer k-mesh than the energies' moved an energy of adsorption by up to 0.02 eV (1.8%), a wider cell (where the site was the same) by 0.03 eV (2.3%), and more held layers by 0.09 eV (7.4%), where the percentages are of those energies' mean size. Its outer atoms shift off their symmetric places, in patterns that lie within 0.02 eV a cell of one another. The film is taken to be this form of the crystal, though it may grow in another, or be amorphous.", "series": ["Thermal ALD on tetragonal MoSi₂(112) with Si3H8, in which the metal's precursor changes", "Thermal ALD on tetragonal MoSi₂(112) from MoO2Cl2, in which the co-reactant changes", "Thermal ALD from MoO2Cl2 and Si3H8, in which the film or its face changes"], "conditions": "MoO2Cl2 at 10 Pa for 2 s, then Si3H8 at 100 Pa for 10 s, each followed by 5 s in vacuum.", "method": {"slab": "The slab was cut from the crystal at rev-vdW-DF2's lattice (a = 3.215, c = 7.867 Å), and is 8.3 Å thick, with its lowest 57% of atoms held and Si outermost. In rev-vdW-DF2 it had the lowest surface energy of 19 endings of 9 low-index faces that aren't polar, each in its smallest cell, at chemical potentials midway between those of the film's equilibria with its two neighbouring solids.", "dft": "Plane-wave PAW DFT in our DFT code. Each adsorbed fragment and each step was calculated alone on a slab about 11 to 14 Å wide. Learned potentials proposed poses and paths, and rev-vdW-DF2 gave the structures and the adsorbates' harmonic vibrations. r²SCAN+rVV10, optB88-vdW and RPBE are single points on those. optB88-vdW is close kin to rev-vdW-DF2, so their agreement shows little. RPBE has no dispersion, and can leave a molecule unbound on those structures, which acts as a false barrier to its landing, so its kinetics means little for bulky precursors.", "network": "The steps were listed by rule: the loss of each ligand, the scissions of small fragments, chosen transfers of H and of ligands, and the ways to volatile products. A step outside that list may be faster. A metal complex or silane that any of our cycles doses is taken only in the pose in which it lands, even where a step makes it on the face. Some have a form that is lower by 0.2 to about 2 eV, so such a step can be far too slow.", "rates": "Harmonic transition-state theory, on the adsorbates' own modes less a saddle's lowest, with those under 50 cm⁻¹ raised to that, and ideal gases with their full entropy. There's no tunnelling, and equivalent paths count once. Diffusion and a molecule's landing in its adsorbed state are assumed to have no barrier. An atom joins or leaves a solid, with no barrier, as a bare adatom. On a flat face a lone one usually lies well above the solid, so the last ligand may leave more easily at a real step or island. A metal atom can also do so with one of the face's O, as at a kink, and in a further run with one halogen. Either can give etching, which may or may not be real. Where DFT's layers of a compound film's own elements, or of Al or Zn, gather into islands, atoms also pass straight between those and the solids, which can speed etching as well as growth, though a step's values are a lone adatom's. Other atoms first have to leave theirs.", "simulation": "Our own mean-field rate equations, with 15 sites a nm² and nothing fitted to measurements, ran from the clean face for up to 100 cycles. Residues can go on building up for thousands, so even a growth that isn't marked as still changing may later fall, or stop. By-products never return, one with a metal, Si or B but no C or H leaves no faster than its vapour pressure in that functional allows (where it isn't also a reactant, and the calculated solids and 100 Pa of O2 can make it up; RPBE's is often many powers of ten above the others', and can give false etching), and the face keeps its structure. In a cycle, residues stay on top and block the face, and a solid that their chemical potentials favour is only noted. The precursor was also run by itself, on the steps that all its cycles on this face share, and once more with its metal's carbides, nitrides, oxides and phosphides free to grow and one atomic layer of the film within reach. Any carbon of its own can also become graphite, with no barrier, in a third such run, and in no other. In those three its own O, and its N except on a nitride, are crowded as its other fragments are. No other solid has a surface of its own, so the model can miss the growth of an oxide that ends a real window. The cycles ended sooner only where they repeated exactly, or were very slow to integrate. Any others are marked as still changing if their deposit varied by over 5% plus 0.005 atoms a nm² in the last 30, unless they swing. A swing's mean can depend on the time steps. The metal and each calculated compound of the film's two elements can grow, with no barrier to nucleation or to mixing, though a bare metal atom reaches a compound only through its pure solid, and one atomic layer of the earlier film can react in each cycle, or in the whole of a reactant's run by itself. Many windows rest on that depth. Si or B that nothing takes up stays adsorbed, so its dose limits itself by assumption. Bare foreign adatoms that are under 1e-20 a site name no solid, unless the face also holds islands of them, or bare carbon chains.", "crowding": "A fragment's binding weakens as in DFT's layers of it, or of one with the same two or more atoms other than H, and steeply beyond the densest, which a small cell can make too sharp for a large ligand. Any other, and NH3, is raised by the layer's spreading pressure times its van der Waals footprint, and if it's volatile by at most its binding. Any attraction in DFT's layers is left out, unless single atoms gather into islands. A gas with a calculated vapour pressure counts as volatile above 1e-4 Pa, a sharp switch that can itself start or stop the growth. Only this cycle's own layers lend their curves, so another cycle on this face may crowd the same fragment differently. A molecule that may lie on top of the layer takes almost no room, so one that evaporates slowly can pile up past a layer. A metal complex's saddle is raised as its reactants are, and any other by the mean of its two sides. There are no hydrogen bonds between unlike species, so NH3 and H2O are hindered too much. In 5678 of our rev-vdW-DF2 calculations of a fragment or a saddle in a layer of another, made after this rule was chosen, the mean rise was 0.52 eV, and 0.80 eV by this rule, whose mean error was 0.50 eV (77% of the rises' mean size). 40% of those layers were of O, CO, Cl or F, and 75% on pure metals. A full layer can jam, since a step's products need their whole size in it, which can give a false lack of growth. Growth can be very sensitive to those sizes: making one residue 7% smaller cut one cycle's a hundredfold, and giving fragments that differ only in H their own sizes, in place of one, moved some onsets by over 200 K, in several functionals alike. The model also assumes that H crowds only H, that bare metal atoms crowd only each other, that a co-reactant's own O, N, halogen, Si, B, Al or Zn species crowd only each other (but for O beside a halide or oxide precursor), and that all the rest crowd each other. In DFT's layers those groups do crowd each other. The assumption stands in for a real layer's defects and for reactions on top of it, so the groups' amounts can add up to more than a real face holds. One further run has a single group."}, "checks_against_measurements": ["This model missed our pass mark against published processes (70% of each outcome right, and temperatures within 50 K, better than guessing their median and 75% in order). So did an earlier version, whose cases guided its changes. It ran at its own doses, on flat faces, and is fitted to no case, but wasn't built blind to any. Growth counted, self-limited or not, at any temperature that the paper tried, unless one foreign solid stayed favoured. The figures are rev-vdW-DF2's. Its new cases are too few for a pass. Of 6 processes that grew the metal, it grew it in 3, but all of those are just old cases with one more dose. In 6 that grew an oxide or a nitride, it grew no metal, but nothing else either. For 7 precursors, its temperatures of decomposition were a mean 219 K from the published ones (42% of the absolute temperature; +162 K with its sign), or 120 K (23%; +40 K) if their carbon can become graphite, against 85 K for guessing their median. Many of the published ones are only upper bounds, and one is disputed. On the old cases, which are no test of the changes, it grew the metal in 19 of the 24 that did (RPBE in 4, and rev-vdW-DF2 in 2 if every adsorbate crowds every other), and wrongly in 3 of the 11 that didn't. It was off by 78 K (16%; +58 K) in 18 lowest reported temperatures of growth, against 47 K for guessing, and by 267 K (50%; +255 K) in 8 of decomposition, or 126 K (24%; +37 K) with graphite, against 86 K. Temperatures outside 50 to 650 °C count as those ends, and without graphite 9 of the 15 precursors didn't decompose below 650 °C. Most of the processes that grew the metal burn the ligands of Ru, Rh or Ir, and none confirms the model's growth from a chloride, or of a silicide or an aluminide.", "Against the tabulated enthalpies of 26 whole reactions of 12 precursors (halides, carbonyls and RuO₄), for each molecule of precursor, the mean absolute error was 1.57 eV (47% of the mean size) in rev-vdW-DF2, 1.59 (47%) in r²SCAN+rVV10, 1.94 (57%) in optB88-vdW and 1.76 (52%) in RPBE. Every one was too far uphill in every method, so the methods' spread doesn't show this error. VASP repeated three of them in all but RPBE, and was a further 0.05 to 0.36 eV uphill (2% to 13% of the error). In rev-vdW-DF2, 93 differences between them of over 0.3 eV (5.1 on average) were 15% off, and 95% had the right sign. So rev-vdW-DF2 missed our pass mark (0.5 eV and 15%). For 3 that burn two precursors' ligands, the mean absolute error was 5.53 eV (8.9% of the mean size) in rev-vdW-DF2, 4.46 (7.1%) in r²SCAN+rVV10, 5.67 (9.1%) in optB88-vdW and 4.88 (7.8%) in RPBE. So rev-vdW-DF2 missed our pass mark (the same).", "Against 15 barriers of small molecules on Ru, Rh, Ir and NiAl, derived from measurements (three are those of functionals that match molecular beams, one of them RPBE), the mean absolute error was 0.41 eV (46% of the mean size) in rev-vdW-DF2, 0.50 (55%) in r²SCAN+rVV10, 0.35 (39%) in optB88-vdW and 0.16 (18%) in RPBE. On average rev-vdW-DF2 put the 7 from the gas 0.56 eV (77%) too low, the 5 splittings on the surface 0.29 eV (31%) too low and the 3 recombinations 0.28 eV (22%) too high. In rev-vdW-DF2, 29 differences between them of over 0.2 eV (0.87 on average) were 58% off, and 86% had the right sign. So rev-vdW-DF2 missed our pass mark (0.2 eV and 25%, with differences under 50% off and 85% right in sign). RPBE met it. Trends between faces are barely tested. No measured case had a halogen, a precursor or a large ligand, or was on Mo or a silicide.", "Against 9 binding energies of H, O and small molecules on Ru, Rh and Ir, derived from measurements, the mean absolute error was 0.33 eV (29% of the mean size) in rev-vdW-DF2, 0.49 (43%) in r²SCAN+rVV10, 0.33 (29%) in optB88-vdW and 0.29 (25%) in RPBE. In rev-vdW-DF2, all of them were too strong. RPBE's error is mostly that of NH₃ and two alkanes, which it binds too weakly or not at all. In rev-vdW-DF2, 7 differences between them of over 0.2 eV (0.61 on average) were 25% off, and 100% had the right sign. So rev-vdW-DF2 missed our pass mark (0.2 eV and 25%, with differences under 50% off and 85% right in sign). Trends between faces are barely tested. No measured case had a halogen, a precursor or a large ligand, or was on Mo or a compound."], "this_network": {"fragments": 51, "steps": {"with a saddle": 71, "with no saddle on their lowest proposed path": 4, "with an estimated top": 3, "dropped, since a fragment of theirs falls apart by itself": 1, "left out for want of a value": 1}, "layers": 9, "left_out": ["MoO(OH)Cl2* + H* → MoOCl2* + H2O*"]}, "how_steps_are_given": "Each functional's list is the reaction energy and the barrier (electronic, in eV), and log10 of the rate constant per second at 200, 300 and 400 °C. All are for the bare face, and count from reactants that lie apart, so crowding changes them. A rate is the constant times each reactant's coverage, and a landing's is for one site at its dose's pressure. The bonds and the prefactor are rev-vdW-DF2's, and the prefactor goes with the electronic barrier at 300 °C. The lists of fastest steps rank only scissions, chosen transfers and desorption, and not additions or most other reverse steps, which may be faster.", "cycle": {"simulation": "rev-vdW-DF2's at 575 °C", "outcome": "self-limited growth, with solid SiO2 favoured", "its last cycle's balance for each Mo atom, to two figures, without traces but with side reactions, which an endless supply of gas can make huge": "1.1 MoO2Cl2(g) + 1.7 Si3H8(g) → MoSi2(s) + 0.047 MoOCl2(g) + 0.052 MoO2Cl(g) + SiCl2(g) + 2 SiO(g) + 6.8 H2(g)", "route": "One closed route along that cycle's net flows, for one unit of MoSi2. Others run beside it, so its net reaction needn't be the balance.", "net": {"reaction": "MoO2Cl2(g) + 5/3 Si3H8(g) → MoSi2(s) + SiCl2(g) + 2 SiO(g) + 20/3 H2(g)", "electronic energy, and free energy at 200, 300 and 400 °C with each gas at 1 bar, in eV": {"rev-vdW-DF2": [0.85, -3.24, -4.01, -4.78], "r²SCAN+rVV10": [1.76, -2.33, -3.09, -3.87], "optB88-vdW": [1.34, -2.74, -3.51, -4.28], "RPBE": [1.64, -2.45, -3.21, -3.99]}, "agreement": "The functionals agree on the sign at 300 °C, where they differ by up to 0.92 eV, or 27% of its mean size.", "by_other_methods": {"about": "Enthalpy at 298 K, partly from measurement. The gases and the solid's free atoms are in each method, in Gaussians, with rev-vdW-DF2's vibrations. The atoms condense by their elements' measured enthalpies of sublimation (CRC Handbook, 2000), and a compound forms from its elements in rev-vdW-DF2. It has no spin–orbit coupling, whose lowering of a heavy atom would put deposition further downhill. No rate or simulation uses it. Against the tabulated enthalpies of 12 reductions of gaseous halides and oxides by H₂, the mean absolute error was 0.46 eV (20% of the mean size) in ωB97M-V, 0.55 (23%) in ωB97M(2) and 0.35 (15%) in CCSD(T). So ωB97M-V missed our pass mark (0.5 eV and 15%). On the 26 reactions by which the slabs' methods were checked, the mean absolute error was 0.72 eV (21% of the mean size) in ωB97M-V, 0.85 (25%) in ωB97M(2) and 0.32 (9.4%) in CCSD(T). On the 3 that burn ligands, the mean absolute error was 1.68 eV (2.7% of the mean size) in ωB97M-V, 1.68 (2.7%) in ωB97M(2) and 0.32 (2.1%) in CCSD(T) (on the 1 that gave a value). No scored case had Rh or Ir.", "enthalpy_at_25_°C_eV": {"CCSD(T)": -0.61, "ωB97M-V": -1.05, "ωB97M(2)": -0.14}}}, "doses": [{"dose": "MoO2Cl2", "sum": "MoO2Cl2(g) + 3 Si* → MoSi2(s) + SiCl2(g) + 2 O*", "steps": [{"step": "MoO2Cl2(g) → MoO2Cl2*", "rev-vdW-DF2": [-2.96, 0.0, 3.8, 3.7, 3.7], "r²SCAN+rVV10": [-3.25, 0.0, 3.8, 3.7, 3.7], "optB88-vdW": [-3.02, 0.0, 3.8, 3.7, 3.7], "RPBE": [-1.4, 0.0, 3.8, 3.7, 3.7]}, {"step": "MoO2Cl2* → MoO2Cl* + Cl*", "rev-vdW-DF2": [-1.05, 0.19, 10.9, 11.2, 11.4], "r²SCAN+rVV10": [-1.29, 0.0, 13.0, 13.0, 13.0], "optB88-vdW": [-0.99, 0.22, 10.5, 10.9, 11.2], "RPBE": [-1.35, 0.19, 10.8, 11.1, 11.4], "bonds_at_the_saddle": "Mo–Cl 3.00 Å", "log10_prefactor": 12.8}, {"step": "MoO2Cl* → MoO2* + Cl*", "rev-vdW-DF2": [-0.28, 0.35, 8.7, 9.4, 9.8], "r²SCAN+rVV10": [-0.41, 0.42, 8.0, 8.8, 9.3], "optB88-vdW": [-0.27, 0.36, 8.6, 9.2, 9.7], "RPBE": [-0.44, 0.38, 8.4, 9.1, 9.6], "bonds_at_the_saddle": "Mo–Cl 2.77 Å", "log10_prefactor": 12.4}, {"step": "MoO2* → MoO* + O*", "rev-vdW-DF2": [0.28, 1.18, 0.2, 2.4, 3.9], "r²SCAN+rVV10": [0.42, 1.35, -1.7, 0.8, 2.6], "optB88-vdW": [0.26, 1.17, 0.2, 2.4, 3.9], "RPBE": [0.41, 1.38, -2.0, 0.6, 2.4], "bonds_at_the_saddle": "Mo–O 2.21 Å", "log10_prefactor": 12.7}, {"step": "MoO* → Mo(s) + O*, as at a kink, with no saddle by assumption", "reaction_energy_eV": {"rev-vdW-DF2": -0.27, "r²SCAN+rVV10": -0.16, "optB88-vdW": -0.31, "RPBE": 0.09}}, {"step": "1/2 Mo(s) + Si* → 1/2 MoSi2(s)", "times": "2", "reaction_energy_eV": {"rev-vdW-DF2": -0.72, "r²SCAN+rVV10": -0.85, "optB88-vdW": -0.66, "RPBE": -0.72}}, {"step": "Cl* + Si* → SiCl*", "rev-vdW-DF2": [0.59, 0.89, 3.0, 4.7, 5.8], "r²SCAN+rVV10": [0.56, 1.07, 1.0, 3.0, 4.4], "optB88-vdW": [0.61, 0.84, 3.6, 5.1, 6.2], "RPBE": [0.62, 0.97, 2.2, 4.0, 5.2], "bonds_at_the_saddle": "Si–Cl 2.22 Å", "log10_prefactor": 12.5}, {"step": "SiCl* + Cl* → SiCl2*", "rev-vdW-DF2": [0.26, 0.56, 6.3, 7.3, 8.1], "r²SCAN+rVV10": [0.31, 0.68, 5.0, 6.3, 7.1], "optB88-vdW": [0.18, 0.5, 6.9, 7.8, 8.5], "RPBE": [0.37, 0.69, 4.9, 6.2, 7.1], "bonds_at_the_saddle": "Cl–Si 2.32 Å", "log10_prefactor": 12.2}, {"step": "SiCl2* → SiCl2(g)", "rev-vdW-DF2": [2.14, 2.14, -4.7, -1.0, 1.7], "r²SCAN+rVV10": [2.51, 2.51, -8.7, -4.2, -1.1], "optB88-vdW": [2.11, 2.11, -4.4, -0.7, 1.8], "RPBE": [1.42, 1.42, 3.0, 5.4, 7.0], "log10_prefactor": 17.9}]}, {"dose": "Si3H8", "sum": "5/3 Si3H8(g) + 2 O* → 2 SiO(g) + 20/3 H2(g) + 3 Si*", "steps": [{"step": "Si3H8(g) → Si3H8*", "times": "5/3", "rev-vdW-DF2": [-0.55, 0.0, 4.9, 4.9, 4.8], "r²SCAN+rVV10": [-0.53, 0.0, 4.9, 4.9, 4.8], "optB88-vdW": [-0.64, 0.0, 4.9, 4.9, 4.8], "RPBE": [0.28, 0.28, -2.0, -1.3, -0.7]}, {"step": "Si3H8* → SiH3SiH2SiH2* + H*", "times": "5/3", "rev-vdW-DF2": [-1.16, 0.3, 9.2, 9.6, 9.9], "r²SCAN+rVV10": [-1.33, 0.32, 9.0, 9.4, 9.8], "optB88-vdW": [-1.14, 0.39, 8.3, 8.8, 9.2], "RPBE": [-1.14, 0.46, 7.5, 8.2, 8.7], "bonds_at_the_saddle": "Si–H 1.66 Å", "log10_prefactor": 12.3}, {"step": "SiH3SiH2SiH2* → SiH3SiH2* + SiH2*", "times": "5/3", "rev-vdW-DF2": [-0.5, 0.61, 6.3, 7.4, 8.2], "r²SCAN+rVV10": [-0.6, 0.63, 6.1, 7.2, 8.0], "optB88-vdW": [-0.43, 0.67, 5.6, 6.8, 7.7], "RPBE": [-0.42, 0.72, 5.1, 6.5, 7.4], "bonds_at_the_saddle": "Si–Si 2.41 Å", "log10_prefactor": 12.8}, {"step": "SiH3SiH2* → SiH2* + SiH3*", "times": "5/3", "rev-vdW-DF2": [-0.49, 0.59, 6.3, 7.4, 8.2], "r²SCAN+rVV10": [-0.58, 0.6, 6.2, 7.3, 8.1], "optB88-vdW": [-0.42, 0.65, 5.6, 6.8, 7.7], "RPBE": [-0.38, 0.7, 5.2, 6.5, 7.4], "bonds_at_the_saddle": "Si–Si 2.40 Å", "log10_prefactor": 12.6}, {"step": "SiH3* → SiH2* + H*", "times": "5/3", "rev-vdW-DF2": [-0.35, 0.28, 8.9, 9.3, 9.6], "r²SCAN+rVV10": [-0.47, 0.24, 9.2, 9.6, 9.9], "optB88-vdW": [-0.28, 0.4, 7.5, 8.2, 8.7], "RPBE": [-0.2, 0.49, 6.6, 7.4, 8.0], "bonds_at_the_saddle": "Si–H 1.99 Å", "log10_prefactor": 11.7}, {"step": "SiH2* → SiH* + H*", "times": "5", "rev-vdW-DF2": [-0.22, 0.57, 6.9, 7.9, 8.6], "r²SCAN+rVV10": [-0.29, 0.65, 6.1, 7.3, 8.1], "optB88-vdW": [-0.13, 0.63, 6.4, 7.4, 8.2], "RPBE": [-0.25, 0.64, 6.2, 7.3, 8.1], "bonds_at_the_saddle": "Si–H 2.00 Å", "log10_prefactor": 13.0}, {"step": "SiH* → Si* + H*", "times": "5", "rev-vdW-DF2": [-0.4, 0.44, 8.8, 9.6, 10.1], "r²SCAN+rVV10": [-0.34, 0.53, 7.9, 8.8, 9.5], "optB88-vdW": [-0.42, 0.46, 8.6, 9.4, 10.0], "RPBE": [-0.44, 0.44, 8.8, 9.6, 10.1], "bonds_at_the_saddle": "Si–H 1.57 Å", "log10_prefactor": 13.4}, {"step": "Si* + O* → SiO*", "times": "2", "rev-vdW-DF2": [-0.06, 0.78, 4.6, 6.1, 7.1], "r²SCAN+rVV10": [-0.08, 0.9, 3.3, 4.9, 6.1], "optB88-vdW": [-0.05, 0.71, 5.3, 6.6, 7.6], "RPBE": [-0.17, 0.78, 4.5, 6.0, 7.0], "bonds_at_the_saddle": "O–Si 2.95 Å", "log10_prefactor": 12.9}, {"step": "SiO* → SiO(g)", "times": "2", "rev-vdW-DF2": [2.44, 2.44, -9.0, -4.6, -1.5], "r²SCAN+rVV10": [2.8, 2.8, -12.8, -7.7, -4.2], "optB88-vdW": [2.32, 2.32, -7.7, -3.5, -0.6], "RPBE": [1.97, 1.97, -4.0, -0.4, 2.0], "log10_prefactor": 16.9}, {"step": "2 H* → H2*", "times": "20/3", "rev-vdW-DF2": [0.98, 1.68, -3.9, -0.9, 1.2], "r²SCAN+rVV10": [1.19, 1.86, -5.8, -2.5, -0.1], "optB88-vdW": [1.0, 1.76, -4.7, -1.6, 0.6], "RPBE": [0.97, 1.75, -4.6, -1.5, 0.7], "bonds_at_the_saddle": "H–H 0.95 Å", "log10_prefactor": 13.8}, {"step": "H2* → H2(g)", "times": "20/3", "rev-vdW-DF2": [0.06, 0.06, 11.5, 11.4, 11.4], "r²SCAN+rVV10": [0.06, 0.06, 11.5, 11.5, 11.4], "optB88-vdW": [0.08, 0.08, 11.3, 11.3, 11.2], "RPBE": [-0.02, 0.0, 12.3, 12.1, 12.0], "log10_prefactor": 12.0}]}]}, "competing_reactions": {"fastest_steps_of_each_reactant_and_ligand": {"MoO2Cl2*": [{"step": "MoO2Cl2* → MoO2Cl* + Cl*", "values": "as above"}, {"step": "MoO2Cl2* → MoOCl2* + O*", "rev-vdW-DF2": [-0.43, 0.39, 8.9, 9.6, 10.1], "r²SCAN+rVV10": [-0.68, 0.17, 11.2, 11.5, 11.7], "optB88-vdW": [-0.37, 0.47, 8.1, 8.9, 9.5], "RPBE": [-0.33, 0.52, 7.5, 8.4, 9.1], "bonds_at_the_saddle": "Mo–O 2.59 Å", "log10_prefactor": 13.0}, {"step": "MoO2Cl2* + Si* → MoO2Cl* + SiCl*", "rev-vdW-DF2": [-0.47, 0.66, 5.9, 7.1, 8.0], "r²SCAN+rVV10": [-0.73, 0.57, 6.9, 7.9, 8.7], "optB88-vdW": [-0.38, 0.65, 6.0, 7.2, 8.1], "RPBE": [-0.73, 0.55, 7.2, 8.2, 8.9], "bonds_at_the_saddle": "Mo–Cl 2.43 Å, Cl–Si 2.97 Å", "log10_prefactor": 13.0}, {"step": "MoO2Cl2* → MoO2Cl2(g)", "rev-vdW-DF2": [2.96, 2.96, -12.6, -7.3, -3.5], "r²SCAN+rVV10": [3.25, 3.25, -15.6, -9.8, -5.7], "optB88-vdW": [3.02, 3.02, -13.2, -7.8, -4.0], "RPBE": [1.4, 1.4, 4.1, 6.5, 8.2], "log10_prefactor": 18.8}], "Si3H8*": [{"step": "Si3H8* → Si3H8(g)", "rev-vdW-DF2": [0.55, 0.55, 11.2, 12.0, 12.6], "r²SCAN+rVV10": [0.53, 0.53, 11.4, 12.2, 12.7], "optB88-vdW": [0.64, 0.64, 10.1, 11.2, 11.8], "RPBE": [-0.28, 0.0, 13.0, 13.1, 13.1], "log10_prefactor": 16.8}, {"step": "Si3H8* → SiH3SiH2SiH2* + H*", "values": "as above"}, {"step": "Si3H8* → SiH3SiHSiH3* + H*", "rev-vdW-DF2": [-1.22, 0.38, 8.6, 9.2, 9.6], "r²SCAN+rVV10": [-1.37, 0.33, 9.1, 9.6, 10.0], "optB88-vdW": [-1.2, 0.46, 7.7, 8.5, 9.0], "RPBE": [-1.22, 0.43, 8.1, 8.8, 9.3], "bonds_at_the_saddle": "Si–H 1.67 Å", "log10_prefactor": 12.6}]}, "the_precursor_alone": {"about": "One dose and purge of the precursor on the clean face at 400 °C, in rev-vdW-DF2's simulation.", "gases_given_off_less_taken_up_per_nm2": {"MoO2Cl2(g)": -8.1, "SiCl2(g)": 5.5, "MoOCl3(g)": 1.6, "MoCl4(g)": 0.04, "MoOCl2(g)": 0.011}, "left_on_each_nm2": {"O*": 14, "SiO*": 0.07}, "one_of_its_routes": "1/15 MoSi2(s) + MoO2Cl2(g) → 2/15 Mo3Si(s) + 2/3 MoOCl3(g) + 4/3 O*", "steps": [{"step": "MoO2Cl2(g) → MoO2Cl2*", "values": "as above"}, {"step": "MoO2Cl2* → MoO2Cl* + Cl*", "values": "as above"}, {"step": "MoO2Cl* → MoOCl* + O*", "rev-vdW-DF2": [-0.12, 0.87, 3.4, 5.0, 6.1], "r²SCAN+rVV10": [-0.14, 1.06, 1.4, 3.4, 4.7], "optB88-vdW": [-0.15, 0.85, 3.6, 5.2, 6.3], "RPBE": [-0.04, 0.99, 2.1, 4.0, 5.2], "bonds_at_the_saddle": "Mo–O 2.22 Å", "log10_prefactor": 12.7}, {"step": "MoOCl* → MoO* + Cl*", "times": "1/3", "rev-vdW-DF2": [0.13, 0.74, 4.8, 6.1, 7.1], "r²SCAN+rVV10": [0.14, 0.86, 3.5, 5.1, 6.2], "optB88-vdW": [0.14, 0.75, 4.7, 6.1, 7.1], "RPBE": [0.02, 0.74, 4.8, 6.1, 7.1], "bonds_at_the_saddle": "Mo–Cl 3.03 Å", "log10_prefactor": 12.7}, {"step": "MoOCl* + Cl* → MoOCl2*", "times": "2/3", "rev-vdW-DF2": [0.75, 0.89, 2.9, 4.5, 5.7], "r²SCAN+rVV10": [0.74, 0.88, 3.0, 4.6, 5.8], "optB88-vdW": [0.78, 0.88, 3.0, 4.6, 5.8], "RPBE": [1.07, 1.1, 0.6, 2.7, 4.1], "bonds_at_the_saddle": "Mo–Cl 3.20 Å", "log10_prefactor": 12.4}, {"step": "MoOCl2* + Cl* → MoOCl3*", "times": "2/3", "rev-vdW-DF2": [0.94, 0.98, 1.9, 3.7, 5.0], "r²SCAN+rVV10": [1.12, 1.14, 0.1, 2.2, 3.7], "optB88-vdW": [0.94, 0.95, 2.1, 3.9, 5.2], "RPBE": [1.19, 1.19, -0.3, 1.9, 3.5], "bonds_at_the_saddle": "Mo–Cl 3.07 Å", "log10_prefactor": 12.3}, {"step": "MoOCl3* → MoOCl3(g)", "times": "2/3", "rev-vdW-DF2": [3.14, 3.14, -13.4, -7.7, -3.8], "r²SCAN+rVV10": [3.37, 3.37, -15.8, -9.7, -5.5], "optB88-vdW": [3.08, 3.08, -12.7, -7.2, -3.3], "RPBE": [1.42, 1.42, 4.9, 7.4, 9.1], "log10_prefactor": 19.9}, {"step": "MoO* → Mo(s) + O*, as at a kink, with no saddle by assumption", "times": "1/3", "values": "as above"}, {"step": "3/4 Mo5Si3(s) → 5/4 Mo3Si(s) + Si*", "times": "0.1067", "reaction_energy_eV": {"rev-vdW-DF2": 0.75, "r²SCAN+rVV10": 0.87, "optB88-vdW": 0.73, "RPBE": 0.77}}, {"step": "1/2 Mo(s) + Si* → 1/2 MoSi2(s)", "times": "2/3", "values": "as above"}, {"step": "5/7 MoSi2(s) → 1/7 Mo5Si3(s) + Si*", "times": "0.56", "reaction_energy_eV": {"rev-vdW-DF2": 0.59, "r²SCAN+rVV10": 0.69, "optB88-vdW": 0.53, "RPBE": 0.58}}]}, "by_thermodynamics": {"about": "Each reactant's most favourable overall reaction by itself or with the film, whatever its rate, among the calculated solids and this network's gases, by rev-vdW-DF2's free energy at 300 °C.", "MoO2Cl2": {"reaction": "3/2 MoSi2(s) + MoO2Cl2(g) → 1/2 Mo5Si3(s) + SiO2(s) + 1/2 SiCl4(g)", "electronic energy, and free energy at 200, 300 and 400 °C with each gas at 1 bar, in eV": {"rev-vdW-DF2": [-4.23, -3.56, -3.43, -3.3], "r²SCAN+rVV10": [-4.87, -4.19, -4.06, -3.94], "optB88-vdW": [-4.54, -3.86, -3.73, -3.61], "RPBE": [-3.18, -2.5, -2.37, -2.25]}, "agreement": "The functionals agree on the sign at 300 °C, where they differ by up to 1.69 eV, or 50% of its mean size."}, "Si3H8": {"reaction": "Si3H8(g) → 3 Si(s) + 4 H2(g)", "electronic energy, and free energy at 200, 300 and 400 °C with each gas at 1 bar, in eV": {"rev-vdW-DF2": [-0.87, -2.29, -2.55, -2.82], "r²SCAN+rVV10": [-0.72, -2.15, -2.41, -2.68], "optB88-vdW": [-0.78, -2.2, -2.47, -2.74], "RPBE": [-0.21, -1.63, -1.89, -2.16]}, "agreement": "The functionals agree on the sign at 300 °C, where they differ by up to 0.66 eV, or 28% of its mean size."}}, "decomposition_in_the_gas": {"method": "Single points in Gaussian bases in our DFT code, on PBE0-D3(BJ) structures, for the single steps that a search with the learned potential OrbMol-v2 found likeliest. Saddles have transition-state theory's rates, and bonds that break without one a ceiling, from rejoining at every collision. The rates are for 10 Pa of the vapour in 100 Pa of N2, and are forward ones alone, so less is lost where the products rejoin. Surfaces, chains and routes of several steps aren't counted, and can be far faster. Against 5 measured rates of silanes' and aluminium alkyls' eliminations at high pressure, the rates were off by a mean factor of 18.1 in ωB97M-V, 19.8 in PBE0-D3(BJ) and 86.0 in r²SCAN-D4. As free-energy barriers, in ωB97M-V, 8 differences between them of over 0.2 eV (0.68 on average) were 29% off, and 100% had the right sign. So ωB97M-V missed our pass mark (tenfold, with differences under 50% off and 85% right in sign). No transition metal's rate was checked, nor the slowing at low pressure. These rates aren't in the simulation.", "MoO2Cl2": {"fastest_at_400_°C": "MoO2Cl2 → MoO2Cl + Cl", "log10 of a ceiling on the calculated channels' forward rate per second at 200, 300 and 400 °C": {"ωB97M-V": [-27.8, -20.4, -15.4], "PBE0-D3(BJ)": [-28.8, -21.3, -16.1], "r²SCAN-D4": [-30.6, -22.7, -17.2], "ωB97M(2)": [-29.0, -21.4, -16.2], "CCSD(T)": [-27.8, -20.5, -15.4]}}, "Si3H8": {"fastest_at_400_°C": "Si3H8 → SiH3SiH + SiH4", "log10 of a ceiling on the calculated channels' forward rate per second at 200, 300 and 400 °C": {"ωB97M-V": [-6.4, -2.3, 0.6], "PBE0-D3(BJ)": [-8.8, -4.2, -1.2], "r²SCAN-D4": [-8.9, -4.2, -1.1], "ωB97M(2)": [-6.9, -2.7, 0.2], "CCSD(T)": [-7.0, -2.7, 0.2]}}}}, "simulated_growth": {"about": "Simulated every 25 °C. Growth is the metal's atoms a nm² in the last cycle, and counts from 0.15. It's unlimited, as in chemical vapour deposition, if it's over 30 or if a dose of the precursor by itself still deposits over a quarter as much after 200 to 1,900 s of it, on the shared steps, which lack any traps or routes that this cycle's add. That deposit may then still be changing, by tenfold or more. What one reactant deposits otherwise is named at about that share, and etching is a net loss of the metal. Such rates assume an endless supply of gas. Self-limited growth needn't be saturated, since the cycle may clear the residues that stop a reactant by itself. A window is where growth is self-limited, the metal's share of the deposit is within 9 at.% of the film's, the precursor doesn't go on depositing with its residues, and no foreign solid is named. One is named only if it's favoured at the end of every dose (in unlimited growth, of the precursor's), among the elements and the incomplete set of compounds, nearly all binary, that were calculated. The face also has to hold over one atom a nm² of each of its foreign elements, even if only in whole ligands, so a solid may be favoured within a window too. Of several, the one that gains most for each of its atoms is named, though another may be more stable. All four functionals put every checked deposition from a halide, a carbonyl or RuO4 too far uphill, by about half of its enthalpy's mean size, so a lack of growth, or etching, may be false even where they agree.", "doubt": "SiO leaves as fast as its vapour pressure in the model allows at 550 to 650 °C in rev-vdW-DF2; 550 to 650 °C in optB88-vdW. That rate is an upper bound, and the pressure can be several powers of ten off, so any etching, onset or end of growth there is unsure. Near or below the simulated amounts of O*, DFT's layers rebuild the face or react, so their saturation is unsure, and a real face may go on reacting.", "rev-vdW-DF2": {"outcomes": {"50 to 550 °C": "no growth of MoSi2, with solid SiO2 favoured", "575 to 625 °C": "self-limited growth, with solid SiO2 favoured", "650 °C": "self-limited growth, with solid SiO2 favoured; a dose converts or removes nearly all of the main solid within reach, so the amounts may depend on that assumed depth"}, "°C": [100, 150, 200, 250, 300, 350, 400], "Mo in a cycle": [0, 0, 0, 0, 0, 0, 0], "Si in a cycle": [0.0067, 0, 0, 0, 0, 0, 0], "Mo from the precursor alone": [0.011, 0, 0, 0, 0, 0, 0], "still_changing_in_the_last_cycle": "75 to 100 and 200 °C", "earlier_cycles_that_did_grow_where_the_last_doesn't,_if_ten_or_more": {"100 °C": 14, "125 °C": 10}, "at_400_°C_where_the_cycles_give_no_growth": {"left_on_each_nm2": {"O*": 15, "SiO*": 5.6, "Si*": 0.21}, "most_limiting_step": "The face is still slowly filling with O, of which the doses remove less than they bring."}}, "r²SCAN+rVV10": {"outcomes": {"50 to 650 °C": "no growth of MoSi2, with solid SiO2 favoured"}, "°C": [100, 150, 200, 250, 300, 350, 400], "Mo in a cycle": [0.016, 0, 0, 0, 0, 0, 0], "Si in a cycle": [0.033, 0, 0, 0.0093, 0, 0, 0], "Mo from the precursor alone": [0.0056, 0.014, 0, 0, 0, 0, 0], "still_changing_in_the_last_cycle": "125 °C", "earlier_cycles_that_did_grow_where_the_last_doesn't,_if_ten_or_more": {"150 °C": 11}, "at_400_°C_where_the_cycles_give_no_growth": {"left_on_each_nm2": {"O*": 15, "SiO*": 5.7, "Si*": 0.074}}}, "optB88-vdW": {"outcomes": {"50 to 550 °C": "no growth of MoSi2, with solid SiO2 favoured", "575 to 625 °C": "self-limited growth, with solid SiO2 favoured", "650 °C": "self-limited growth, with solid SiO2 favoured; a dose converts or removes nearly all of the main solid within reach, so the amounts may depend on that assumed depth"}, "°C": [100, 150, 200, 250, 300, 350, 400], "Mo in a cycle": [0, 0, 0.019, 0, 0, 0, 0], "Si in a cycle": [0, 0, 0.039, 0, 0, 0, 0], "Mo from the precursor alone": [0.017, 0, 0, 0, 0, 0, 0], "still_changing_in_the_last_cycle": "75, 125 to 150 and 200 °C", "earlier_cycles_that_did_grow_where_the_last_doesn't,_if_ten_or_more": {"100 °C": 15}, "at_400_°C_where_the_cycles_give_no_growth": {"left_on_each_nm2": {"O*": 15, "SiO*": 5.6, "Si*": 0.35}, "most_limiting_step": "The face is still slowly filling with O, of which the doses remove less than they bring."}}, "RPBE": {"outcomes": {"50 to 550 °C": "no growth of MoSi2, with solid SiO2 favoured", "575 °C": "etching, with solid SiO2 favoured", "600 to 650 °C": "etching"}, "°C": [100, 150, 200, 250, 300, 350, 400], "Mo in a cycle": [0.016, 0, 0, 0, 0, 0, 0], "Si in a cycle": [-0.0089, 0, 0, 0, 0, 0, 0], "Mo from the precursor alone": [0.013, 0, 0, 0, 0, 0, 0], "still_changing_in_the_last_cycle": "100 and 500 °C", "earlier_cycles_that_did_grow_where_the_last_doesn't,_if_ten_or_more": {"125 °C": 12}, "at_400_°C_where_the_cycles_give_no_growth": {"left_on_each_nm2": {"O*": 13, "H*": 0.054}, "most_limiting_step": "Si3H8* → SiH3SiHSiH3* + H*, in the dose and purge of Si3H8. Its barrier on the bare face is 0.43 eV. Made ten times faster both ways, it raises the growth a few cycles later from -0.0021 to 0.012, the most of 19 tried that pile up no residue. Over the last 20 of 200 more cycles the mean growth is 0.021 with that haste, and -0.0021 without."}}, "rev-vdW-DF2, if every adsorbate crowds every other": {"50 to 650 °C": "no growth of MoSi2, with solid SiO2 favoured"}, "rev-vdW-DF2, if a metal atom can join or leave the film with one halogen, as at a kink": {"50 to 550 °C": "no growth of MoSi2, with solid SiO2 favoured", "575 to 625 °C": "self-limited growth, with solid SiO2 favoured", "650 °C": "self-limited growth, with solid SiO2 favoured; a dose converts or removes nearly all of the main solid within reach, so the amounts may depend on that assumed depth"}}, "one_simulated_cycle": {"about": "Cycle 16 of rev-vdW-DF2's simulation at 575 °C, on each nm². Only the largest amounts are given.", "doses": [{"dose": "MoO2Cl2", "gases_given_off_less_taken_up": {"MoO2Cl2(g)": -0.26, "SiCl2(g)": 0.24, "SiO(g)": 0.15, "MoO2Cl(g)": 0.012, "MoOCl2(g)": 0.011}, "left_after_its_purge": {"O*": 15, "SiO*": 5.3}, "change_in_solids": {"MoSi2(s)": 0.12, "Mo5Si3(s)": 0.023}}, {"dose": "Si3H8", "gases_given_off_less_taken_up": {"H2(g)": 1.6, "Si3H8(g)": -0.39, "SiO(g)": 0.32}, "left_after_its_purge": {"O*": 14, "SiO*": 5.5, "Si*": 0.61}, "change_in_solids": {"MoSi2(s)": 0.12, "Mo5Si3(s)": -0.023}}]}, "simulated_window_up_to_400_°C": {"rev-vdW-DF2": "none", "r²SCAN+rVV10": "none", "optB88-vdW": "none", "RPBE": "none", "agreement": "No functional has one.", "rev-vdW-DF2, if every adsorbate crowds every other": "none", "rev-vdW-DF2, if the steps whose tops weren't found have no barrier": "none", "rev-vdW-DF2, if a metal atom can join or leave the film with one halogen, as at a kink": "none"}}